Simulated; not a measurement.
{"formula": "Rh2PtGe", "space_group": "Cmcm", "property": "orbital make-up of the electronic states", "method": {"name": "r²SCAN, with Löwdin's projections of the states", "program": "our DFT code", "known_error": "In our tests on 61 crystals, our DFT code and VASP agreed within 0.05 eV on a centre and 1 point on a share nine times in ten, but another choice of orbitals often changes a share by 10 to 60% of itself, and typically moves a centre by 0.1 eV, or by 0.3 for an early metal's d and 0.7 for a metal's p."}, "notes": ["Our DFT code projects the states on free atoms' orbitals, made orthogonal by Löwdin's method, and our own script averages over energy, so counts and shares are approximate.", "A shell's centre is the mean energy of the middle 80% of its filled states, over all its element's atoms, and its marks are the means around their 10% and 90% points. Its count includes its share of the bonds, so a formally empty shell has one too.", "Energies are from the Fermi level, and states are counted down to −12 eV, or −17 for Ge 4s and Ge 4p. A shell may have gaps between its marks, so its centre is a mean and needn't be a level. Weight in a distant band can pull a mark far out, and the centre too.", "Densities of states are of both spins, and are converged to about 5%, except beside narrow peaks and in dips. Those at the Fermi level are averaged over about 0.1 eV, so beside a steep edge they take in its tail.", "The rest of the states lies in shells that aren't named, such as most elements' outer s, or in no orbital, as between the atoms. Most metals' empty p shells aren't projected on, so their neighbours' counts and shares take in part of that weight.", "These states are calculated without spin–orbit coupling, which would split Pt 5d.", "The remaining notes are on the crystal's structure and ground state.", "The magnetic orders were compared without spin–orbit coupling, which is strong on Rh, and can change which is lowest."], "caution": "The crystal's structure or ground state is in some doubt; see the notes after the results.", "structure": {"cell": {"a": 2.862, "b": 10.93, "c": 7.364}, "sites": [["Rh", "8f", 0, 0.1352, 0.0525], ["Pt", "4c", 0, 0.4682, 0.25], ["Ge", "4c", 0, 0.7664, 0.25]], "relaxed_in": "r²SCAN", "starting_structure": "a calculated one from the Alexandria database"}, "values": {"filled_shells": {"Rh 4d": {"electrons_per_atom": 8.3, "centre_eV": -2.66, "lower_mark_eV": -5.3, "upper_mark_eV": -0.6}, "Pt 5d": {"electrons_per_atom": 8.9, "centre_eV": -3.45, "lower_mark_eV": -5.6, "upper_mark_eV": -0.9}, "Ge 4s": {"electrons_per_atom": 1.3, "centre_eV": -9.93, "lower_mark_eV": -11.7, "upper_mark_eV": -4.0}, "Ge 4p": {"electrons_per_atom": 2.6, "centre_eV": -4.9, "lower_mark_eV": -7.7, "upper_mark_eV": -1.9}}, "states_at_the_fermi_level_per_eV_per_atom": 0.8, "mean_states_per_eV_per_atom_in_ranges_from_the_fermi_level": {"−1.5 to 0 eV": 1.13, "−0.3 to 0 eV": 0.98, "0 to 0.3 eV": 0.83, "0 to 1.5 eV": 0.5}, "shares_at_the_fermi_level_percent": {"Rh 4d": 66, "Pt 5d": 25, "Ge 4p": 4, "Ge 4s": 1, "the rest": 4}, "states_at_the_fermi_level_per_eV_per_atom_of_its_element": {"Rh 4d": 1.04, "Pt 5d": 0.79, "Ge 4s": 0.039, "Ge 4p": 0.13}}, "ground_state": {"method": "r²SCAN", "program": "our DFT code", "energy_above_hull_meV_per_atom": 98, "magnetic_order": "ferromagnetic"}, "notes_on_the_results": {"notes": ["Within 1.5 eV of the Fermi level the density of states, per eV and atom and averaged over about 0.1 eV, is highest (1.47) at −1.30 eV. Within 1.5 eV of the Fermi level it is lowest (0.36) at +1.05 eV.", "The remaining notes are on the crystal's structure and ground state.", "DFT often gives a metal weak moments that the real one lacks, so this one's may not be real."]}, "run_times": {"this_property": ["Our DFT code, r²SCAN single point with density of states (8 atoms, 845 k-points, 5,184-point k-mesh for the density of states, spin-polarised): 61 s on 16 vCPUs (AMD EPYC)."]}}